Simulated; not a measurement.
{"formula": "Li3TaO4", "space_group": "C2/c", "property": "quasiparticle band gap", "method": {"name": "G₀W₀ from r²SCAN, without phonons or spin–orbit coupling, but for the values that name the coupling", "program": "dft", "known_error": "In our tests on 47 oxides of early transition metals, G₀W₀ from r²SCAN was nearly always too wide: by 0.3 eV on average against ten band gaps, and by 1.2 against 37 edges of absorption. With Ti, V or Cr that is probably partly because our basis is incomplete."}, "notes": ["For the gap with spin–orbit coupling, each band edge is moved as the coupling moves it in r²SCAN.", "Excitons absorb light below this gap: by some tens of meV in a covalent semiconductor, by up to several tenths of an eV in an oxide, and by 1 to 4 eV where molecular ions or separate groups, such as NO₂⁻ or VO₄³⁻, hold them.", "The DFT code gives the quasiparticle levels, and our own scripts extrapolate them in plane waves and k-points and interpolate them onto a denser mesh of k-points.", "Coordinates of k are in the reciprocal axes of the conventional cell."], "structure": {"cell": {"a": 8.478, "b": 8.494, "c": 9.28, "beta": 117.06}, "sites": [["Li", "8f", 0.0413, 0.1023, 0.1251], ["Li", "8f", 0.1809, 0.3767, 0.3637], ["Li", "8f", 0.1869, 0.1186, 0.8862], ["Ta", "8f", 0.0796, 0.3583, 0.6248], ["O", "8f", 0.0578, 0.3904, 0.1126], ["O", "8f", 0.0606, 0.1372, 0.6179], ["O", "8f", 0.1657, 0.3762, 0.8625], ["O", "8f", 0.1956, 0.1249, 0.3678]], "relaxed_in": "r²SCAN", "starting_structure": "a measured one from the Crystallography Open Database"}, "values": {"band_gap_eV": 7.2, "gap_type": "indirect", "valence_top_at": "near k = (0.35, 0.33, 0.32)", "conduction_bottom_at": "Γ", "least_direct_gap_eV": 7.28, "least_direct_gap_at": "near k = (0, 0.11, 0)", "numerical_error_eV": 0.08, "quasiparticle_weight_at_valence_top": 0.78, "quasiparticle_weight_at_conduction_bottom": 0.82, "gap_between_the_same_states_in_r²SCAN_eV": 5.15, "gap_between_the_same_states_with_bare_exchange_eV": 15.3, "band_gap_with_spin_orbit_eV": 7.15, "least_direct_gap_with_spin_orbit_eV": 7.24}, "measured": ["Measured: smallest direct gap 4.85 eV (diffuse reflectance)."], "ground_state": {"method": "r²SCAN", "program": "dft", "energy_above_hull_meV_per_atom": 0, "band_gap_eV": 5.15, "band_gap_with_spin_orbit_eV": 5.1, "magnetic_order": "none"}, "notes_on_the_results": {"notes": ["On 18 k-points, with the screening and the empty bands cut off at 100 eV, G₀W₀'s gap is an unconverged 6.90 eV. Extrapolating the mesh, from 9 and 18 points, changes that by 0.00 eV. Extrapolating the basis, by runs with harder PAW files and cutoffs of up to 260 eV on a coarser mesh, and by a remainder that is fitted to higher cutoffs in small cells, changes it by +0.29 eV. An edge lies between the mesh's points, where the correction is interpolated. The numerical error is about ±0.08 eV, mostly from the basis."]}, "run_times": {"this_property": ["G₀W₀@r²SCAN quasiparticle energies with their ground state, 4 runs (32 atoms): from 20 s (2 k-points, 768 bands, 100 eV screening cutoff) to 66 s (2 k-points, 1,552 bands, 165 eV screening cutoff) on 4 vCPUs (AMD EPYC), summing to 2.9 min.", "G₀W₀@r²SCAN quasiparticle energies with their ground state, 2 runs (32 atoms): 34 s (18 k-points, 768 bands, 100 eV screening cutoff) and 72 s (2 k-points, 2,953 bands, 260 eV screening cutoff) on 16 vCPUs (AMD EPYC).", "r²SCAN single point with band energies, 2 runs (32 atoms, 32 k-points): 11 s (bands at 2 k-points) and 22 s (bands at 8 k-points) on 4 vCPUs (AMD EPYC).", "r²SCAN+SOC single point with band energies (32 atoms, 32 k-points, with a search for the band edges over many further k-points): 29 s on 16 vCPUs (AMD EPYC).", "Together these used 50 vCPU-minutes."]}}